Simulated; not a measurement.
{"formula": "BiCuPdSe3", "space_group": "P2_12_12_1", "property": "point defect", "of": {"defect": "N on Se's site", "site": ["Se", "4a", 0.2331, 0.6331, 0.9142]}, "method": {"name": "DD-RSH-CAM supercell at one k-point, with the atoms held where r²SCAN left them after a search in PBEsol, and corrected for its size", "program": "VASP 6.6.1, with our DFT code for the band gap and the permittivities, and pydefect 0.10.1 for the correction", "known_error": "Four deep acceptors' levels were 0.4 to 1.2 eV deeper than measured."}, "notes": ["Charges from +1 to −1 were calculated, in a supercell of 48 atoms whose images lie 9.5 Å apart. There, at one mean-value k-point, away from Γ, VASP relaxed twelve defect structures with PBEsol, and then, with r²SCAN, the best at each charge that the defect held. A relaxation stops, often at its first step in the second functional, once it is predicted to gain under 4 meV more in the first or 8 meV in the second, and that gain is counted. One that runs out of steps may have up to 50 meV left. The size correction (after Kumagai and Oba) uses a static permittivity of 29 to 35 by axis, from our DFT code's perturbation theory with r²SCAN. That functional gives this crystal a direct gap of only 0.53 eV, so the permittivity is a rough one, from a coarse k-mesh that avoids the points of high symmetry. Of three sites it is on the one that is lowest at a charge of −1, by 0.07 and 0.14 eV in PBEsol. Its other charges were started only there, and on another site its levels may differ.", "Only the nearest neighbours are listed, so longer bonds may be left out.", "The remaining notes are on the crystal's structure and ground state.", "r²SCAN puts Cu's and Ag's filled d levels too high, so such a compound's gap is typically 0.6 to 1.1 eV too narrow, and can close."], "caution": "Some of these results are doubtful; see the notes after them.", "structure": {"cell": {"a": 5.125, "b": 8.054, "c": 13.437}, "sites": [["Bi", "4a", 0.0879, 0.1216, 0.1326], ["Cu", "4a", 0.0301, 0.1147, 0.4393], ["Pd", "4a", 0.0068, 0.6342, 0.7503], ["Se", "4a", 0.2284, 0.1331, 0.9124], ["Se", "4a", 0.2331, 0.6331, 0.9142], ["Se", "4a", 0.2463, 0.3822, 0.7026]], "relaxed_in": "r²SCAN", "starting_structure": "a measured one from the Crystallography Open Database"}, "values": {"host_band_gap_eV": 1.03}, "ground_state": {"method": "r²SCAN", "program": "our DFT code", "energy_above_hull_meV_per_atom": 0, "magnetic_order": "none"}, "notes_on_the_results": {"notes": ["Those differ slightly, which adds to the error of any difference between the runs, and can by itself fail a check.", "VASP then ran DD-RSH-CAM on three of the defect's structures and on the perfect cell, with the atoms held. Those are the states that were stable in r²SCAN or might become so, and the hybrid hasn't tested any other charge. The valence-band top is the perfect cell's highest level, moved by r²SCAN's step from its k-point to the true top, and the gap of 1.0 eV is DD-RSH-CAM's by our DFT code. These values leave out spin–orbit coupling, which narrows the ground state's gap by 0.09 eV. DD-RSH-CAM's share of exact exchange falls from 100% at short range to 4% at long range, which is the inverse of the crystal's electronic permittivity, and is half way between at 0.4 Å. Where a band edge is made of d levels whose shell isn't full, DD-RSH-CAM's gap can be far too wide: by 1 to 3 eV in the monoxides from MnO to NiO (Liu et al., 2020, J. Phys.: Condens. Matter 32, 015502). In our tests it is 0.7 eV too wide in TiO₂, whose shell is empty, and in LiCoO₂, whose cobalt has no moment, it is 6.5 eV where HSE06 gives 4.2. In our tests DD-RSH-CAM gives Cu₂O its measured gap, but makes those of CuCl, CuBr and CuI 0.5 to 0.8 eV too wide.", "As the Fermi level rises through the gap, the defect's charge goes from 0 to −1. (0/−1) lies 0.67 eV above the valence-band top and 0.37 eV below the conduction-band bottom. No positive state was found to be stable in the gap.", "Counting from the valence-band top, the study from r²SCAN's energies, in HSE06's gap of 1.0 eV, has (0/−1) shallow, about 0.012 eV from the valence-band top by a hydrogen-like model.", "At a charge of −1, it has 2 Cu at 1.92 Å, 1 Pd at 2.14 Å and 1 Bi at 2.20 Å, where Se had 2 Cu at 2.39 Å, 1 Pd at 2.49 Å and 1 Bi at 2.81 Å. At a charge of 0, with one unpaired electron and 73% of the atoms' spin on one Cu, it has 2 Cu at 1.92 Å, 1 Pd at 2.12 Å and 1 Bi at 2.20 Å, where Se had 2 Cu at 2.39 Å, 1 Pd at 2.49 Å and 1 Bi at 2.81 Å.", "At a charge of −1, DD-RSH-CAM leaves a force of 1.1 eV/Å, net of any in the perfect cell, on an atom, so that state might gain up to some tenths of an eV by relaxing.", "The remaining notes are on the crystal's structure and ground state.", "The ground state's band edges weren't searched for again with spin–orbit coupling, so its gap with that may be too wide."]}, "run_times": {"this_property": ["Our DFT code, r²SCAN DFPT permittivity and Born charges with their ground state (24 atoms, 72 k-points, 200-point k-mesh for the density and further k-points of its own for the field's response): 13 min on 16 vCPUs (AMD EPYC).", "Our DFT code, RPA@r²SCAN dielectric matrix at one q-point with its ground state (24 atoms, 2 k-points, 2,314 empty bands, 100 eV screening cutoff): 81 s on 16 vCPUs (AMD EPYC).", "Our DFT code, DD-RSH-CAM single point (24 atoms, 30 k-points): 6.5 min on 32 vCPUs (AMD EPYC).", "Our DFT code, DD-RSH-CAM's screened stand-in single point with band energies (24 atoms, 30 k-points, bands at 9 k-points): 13 min on 32 vCPUs (AMD EPYC).", "Our DFT code, HSE06 single point with band energies (24 atoms, 30 k-points, bands at 9 k-points): 12 min on 32 vCPUs (AMD EPYC).", "Our DFT code, r²SCAN single point with band energies (24 atoms, 54 k-points, bands at 4 k-points): 23 s on 16 vCPUs (AMD EPYC).", "Our DFT code, r²SCAN DFPT permittivity and Born charges with their ground state (24 atoms, 30 k-points): 36 min on 16 vCPUs (AMD EPYC).", "Our DFT code, r²SCAN DFPT Γ-point phonons with their ground state (24 atoms, 30 k-points): 6.2 h on 16 vCPUs (AMD EPYC).", "pydefect, finite-size charge corrections, 13 runs: 2 to 3 s each on 4 vCPUs (AMD EPYC), summing to 33 s.", "Its runs, timed or not, include those on the perfect crystal, and the semilocal search for the defect's structures."]}}